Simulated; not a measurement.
{"property": "capture of carriers at a defect's level", "host": "4H-SiC", "formula": "SiC", "space_group": "P6_3mc", "defect": "Ge on a site of Si next to a vacancy of Si", "symbol": "Ge_Si–v_Si", "level": "(0/-1)", "lies_on": "the hexagonal site of Si and the hexagonal site of Si", "series": ["Capture at the levels of Ge_Si–v_Si in 4H-SiC", "Capture at the (0/-1) level of Ge_Si in 4H-SiC, alone and with a neighbouring defect", "Capture at the (0/-1) level of v_Si in 4H-SiC, alone and with a neighbouring defect"], "method": "Every value is calculated by DFT, and not measured, in our plane-wave PAW DFT code. Each is under its method's name: the screened hybrid HSE06; DD-r²SCAN, which is r²SCAN with a share of 1/ε∞ = 0.151 of unscreened exact exchange; the middle-range hybrid HISS; or plain r²SCAN, whose gap is too narrow. The cell has 160 sites, on r²SCAN's lattice, with a shifted 2×2×2 k-mesh and smooth cutoffs centred on 390 eV (HSE06, DD-r²SCAN, HISS and r²SCAN). Each charge's start came from a search of many sites, shapes and spins in r²SCAN and HSE06, on an earlier build. HSE06 relaxed those starts. To find two states that a downhill path joins, one charge's structure is then given the other charge and relaxed. Each method relaxed both states at those spins, and followed each along the line through the minima, with closed shells kept unpolarised. Lower electronic states were searched for at both minima's structures, and not at the other points. The points take a looser SCF tolerance than the default, which moved a test's energy by under 0.2 meV. Where the carrier leaves its orbital on the defect, the difference of the two curves is extended as a straight line. Levels have Kumagai and Oba's correction (Phys. Rev. B 89, 195205), and count from that method's own band edges. The ions beyond the cell are added, as a second vibration that a point charge displaces, to the relaxation energies, Huang–Rhys factors, light, barriers and cross-sections. Cross-sections follow Alkauskas, Yan and Van de Walle (Phys. Rev. B 90, 075202), on each method's anharmonic curves. All take HSE06's electron–phonon coupling with the bands within 26 meV of the edge, uncorrected for the cell's charge, and a point charge's Sommerfeld factor at HSE06's harmonic mean mass. That analysis is by our own code. There is no spin–orbit coupling, dispersion term, vibrational entropy or narrowing of the gap by vibrations.", "lab_check": {"result": "This kind missed most of the marks that were set before it was compared with measurements. Only its levels passed. The figures are HSE06's, mostly for Si, Ge and GaN, and no gate oxide or silicon nitride was checked.", "levels": "Passed in HSE06 and DD-r²SCAN, and missed in the other two. 55 of 57 were found, and missed by 0.13 eV on average (10% of the gap), and by up to 0.67. DD-r²SCAN's missed by 0.13, HISS's by 0.18 and r²SCAN's by 0.28. Differences within a host missed by 0.14 eV, which is 90% of their mean size, though those over 0.2 eV had the right sign in 93% of pairs. The only three in oxides (Ga₂O₃ and ZnO) were all about 0.4 eV too shallow (34 to 71% of their depth). HSE06's gaps of GaN and AlN are 8% too narrow, and the other hybrids' 5 to 16% too wide. Oxides' gaps may be further off.", "relaxation_energies": "Missed. 20 were too large by 0.17 eV on average (53% of the measured mean), as an offset and not a factor, and the other hybrids' were larger still. In GaN about 0.07 eV of that comes from how the measured ones are defined. Changes within a host were good to 28%, and those over 0.1 eV had the right sign in 96% of pairs. Ten phonon energies were 37% too low, largely as they leave out the ions beyond the cell.", "light": "Missed. All 16 energies were too low, by 0.45 eV on average (17%; DD-r²SCAN's missed by 12% and HISS's by 11%) and by up to 1.3 in ZnO, though changes over 0.2 eV within a host all had the right sign. Ten widths in GaN were within 11% on average, but their order was unreliable.", "cross_sections": "Missed badly. 30 of 44 got a value. The 16 that release under three times their relaxation energy were off by a median factor of 10, and by up to 10⁵. The other 14 were off by a median factor of about 6,000, and by up to 10¹⁰ or more, nearly all too low, as were all 7 at attractive centres.", "barriers": "Missed. The cross-sections' own had a value for only 11, which missed by 0.02 eV on average, or as much as their size. Of the 16 classical barriers on the curves, 8 were under 0.1 eV, and the rest were 0.12 to 2.3 eV. So a high barrier or a small cross-section here doesn't show that the real capture is slow."}, "known_error": "A random sample, of 69 levels of 25 defects, was repeated in HSE06 in a cell about twice as large, at one k-point. In gaps over 2 eV the levels moved by 0.3% of the gap on average, the relaxation energies by 1.5% of their mean and the barriers by 5% of theirs. In narrower gaps those were 1.3%, 7% and 27%, the last mostly in a few cases. Cross-sections typically moved under twofold, but at worst by over 10⁵ (in Ge). By the later, fuller set of those repeats, about one in nine distances between the minima, and one in seven Huang–Rhys factors, moved by 10% or more. Searching 26 crossings in all coordinates changed their barriers by about 20% of their mean, and lowered 5 by over 0.1 eV. In a small cell, VASP's HSE06 repeated 172 sums of the two relaxation energies to 0.3% of their mean in the wider gaps, and to 0.5% in the narrower. In one more it ended in another electronic state, and was 55% higher. A barrier that rests on an extended curve is rough. Searching 61 defects again, with three times the random moves, found a lower state at 7 of their 183 stable charges (4%).", "definitions": "Q is the mass-weighted distance along the straight line from the higher charge's minimum (x = 0) to the lower's (x = 1). A charge's relaxation energy is its energy at the other's structure above its own minimum. Its phonon energy is from the cell's curvature along Q about that minimum, and its Huang–Rhys factor counts the phonons in its relaxation. A barrier on the curves is the least classical energy at which the two states meet, with the carrier at its band's edge. Tunnelling or a crossing off the line can make a real activation energy far lower, and a repulsive centre's field adds to it. Marcus's is (released − λ)²/4λ, for the mean relaxation energy λ, where the two are within twofold. A capture is inverted if it releases more than the final charge's relaxation energy. Light's energies are vertical ones, between the level and that band's edge. They're given where they lie in the gap and both charges keep the carrier on the defect, and don't show that it glows. A width is at half height, for a Gaussian. It takes one vibration along the line for all those in the cell, and so is narrower than they would give wherever soft and stiff ones both take part. A cross-section is for direct capture by many phonons alone, into one final structure, and is the coefficient over √(3kT/m), with the density-of-states mass. It leaves out capture through excited or hydrogen-like states, other vibrations, Auger capture and light, so a real one can be far larger. The carrier is taken to be in its band, though many oxides trap holes by themselves. A host's atom between the sites, with an empty site beside it, has sometimes just swung aside by about 1 Å, with its bonds whole. A small v is a vacancy.", "notes_with_values_in_HSE06_unless_they_name_another_method": ["Some of these results are doubtful; see the notes after them."], "band_gap_eV": {"HSE06": 3.14, "DD-r²SCAN": 3.5, "HISS": 3.68, "r²SCAN": 2.61}, "level_above_valence_band_eV": {"HSE06": 1.26, "DD-r²SCAN": 1.47, "HISS": 1.75, "r²SCAN": 0.87}, "distance_between_the_minima_u½Å": {"HSE06": 0.67, "DD-r²SCAN": 0.66, "HISS": 0.69, "r²SCAN": 0.61}, "longest_move_of_an_atom_Å": {"HSE06": 0.06, "DD-r²SCAN": 0.06, "HISS": 0.06, "r²SCAN": 0.05}, "part_of_each_relaxation_energy_from_ions_beyond_the_cell_eV": 0.09, "states": [{"charge": 0, "net_spin_μB": 2, "structure_in_HSE06": "One Ge lies on a 4-fold site of Si, with 4 C at 1.92 to 1.97 Å. A 4-fold site of Si is empty, 3.06 Å from the Ge.", "relaxation_energy_eV": {"HSE06": 0.24, "DD-r²SCAN": 0.24, "HISS": 0.26, "r²SCAN": 0.22}, "phonon_energy_meV": {"HSE06": 52, "DD-r²SCAN": 54, "HISS": 55, "r²SCAN": 54}, "Huang_Rhys_factor": {"HSE06": 3.6, "DD-r²SCAN": 3.5, "HISS": 3.8, "r²SCAN": 3.1}}, {"charge": -1, "net_spin_μB": 3, "structure_in_HSE06": "One Ge lies on a 4-fold site of Si, with 4 C at 1.90 to 1.98 Å. A 4-fold site of Si is empty, 3.05 Å from the Ge.", "relaxation_energy_eV": {"HSE06": 0.24, "DD-r²SCAN": 0.24, "HISS": 0.26, "r²SCAN": 0.22}, "phonon_energy_meV": {"HSE06": 52, "DD-r²SCAN": 54, "HISS": 54, "r²SCAN": 54}, "Huang_Rhys_factor": {"HSE06": 3.6, "DD-r²SCAN": 3.5, "HISS": 3.8, "r²SCAN": 3.1}}], "electron_capture": {"reaction": "Ge_Si–v_Si(0) + e⁻ → Ge_Si–v_Si(-1)", "centre": "neutral", "energy_released_eV": {"HSE06": 1.88, "DD-r²SCAN": 2.04, "HISS": 1.93, "r²SCAN": 1.74}, "barrier_on_the_curves_eV": {"HSE06": "over 2.5", "DD-r²SCAN": "over 2.5", "HISS": "over 2.5", "r²SCAN": "over 2.5"}, "Marcus's_barrier_eV": {"HSE06": "over 2.5", "DD-r²SCAN": "over 2.5", "HISS": "over 2.5", "r²SCAN": "over 2.5"}, "emitted_light_eV": {"HSE06": 1.64, "DD-r²SCAN": 1.8, "HISS": 1.68, "r²SCAN": 1.52}, "its_width_at_0_K_eV": {"HSE06": 0.32, "DD-r²SCAN": 0.32, "HISS": 0.33, "r²SCAN": 0.31}, "absorbed_light_that_frees_the_carrier_eV": {"HSE06": 2.11, "DD-r²SCAN": 2.28, "HISS": 2.19, "r²SCAN": 1.95}, "doubts_on_the_cross_section": "In HSE06 the capture releases over three times its relaxation energy, where one vibration gives far too little, and other routes usually take over.", "direct_multiphonon_cross_section_at_300_K_cm²": {"HSE06": "under 1e-24", "DD-r²SCAN": "under 1e-24", "HISS": "under 1e-24", "r²SCAN": "under 1e-24"}, "in_HSE06": {"coupling_eV_per_u½Å": 0.0066, "coupling_taken_at": "Ge_Si–v_Si(0)", "Sommerfeld_factor_at_300_K": 1.0}}, "hole_capture": {"reaction": "Ge_Si–v_Si(-1) + h⁺ → Ge_Si–v_Si(0)", "centre": "attractive", "energy_released_eV": {"HSE06": 1.26, "DD-r²SCAN": 1.47, "HISS": 1.75, "r²SCAN": 0.87}, "Marcus's_barrier_eV": {"HSE06": 1.11, "DD-r²SCAN": 1.57, "HISS": 2.16, "r²SCAN": 0.5}, "emitted_light_eV": {"HSE06": 1.03, "DD-r²SCAN": 1.23, "HISS": 1.49, "r²SCAN": 0.66}, "its_width_at_0_K_eV": {"HSE06": 0.32, "DD-r²SCAN": 0.32, "HISS": 0.33, "r²SCAN": 0.31}, "absorbed_light_that_frees_the_carrier_eV": {"HSE06": 1.5, "DD-r²SCAN": 1.71, "HISS": 2.0, "r²SCAN": 1.09}, "doubts_on_the_cross_section": "In HSE06 the capture releases over three times its relaxation energy, where one vibration gives far too little, and other routes usually take over. An attractive centre often captures much faster through its hydrogen-like states.", "direct_multiphonon_cross_section_at_300_K_cm²": {"HSE06": 3.5e-19, "DD-r²SCAN": 9.3e-21, "HISS": 8e-23, "r²SCAN": 1.1e-16}, "its_range_among_the_hybrids_in_decades": 3.6, "in_HSE06": {"coupling_eV_per_u½Å": 0.036, "coupling_taken_at": "Ge_Si–v_Si(0)", "Sommerfeld_factor_at_300_K": 13.0, "coefficient_at_300_K_cm³_per_s": 3.2e-12, "cross_section_cm²": {"150 K": 4e-19, "450 K": 5.4e-19}, "its_activation_energy_near_300_K_eV": 0.01}}, "agreement_between_methods": {"the_level_lies": {"in the gap's lower half": "HSE06, DD-r²SCAN, HISS and r²SCAN"}, "the_lower_barrier_on_the_curves_is": {"the hole's": "HSE06, DD-r²SCAN, HISS and r²SCAN"}, "the_electron's_capture_is": {"inverted": "HSE06, DD-r²SCAN, HISS and r²SCAN"}, "the_hole's_capture_is": {"inverted": "HSE06, DD-r²SCAN, HISS and r²SCAN"}, "range_of_λ_among_the_hybrids_as_percent_of_its_mean": 8}, "atoms_in_HSE06": {"bonds_and_near_distances_that_change_most_Å_from_0_to_-1": ["C7–C6 3.447 → 3.346", "C1–C6 3.429 → 3.330", "C1–C7 3.435 → 3.337", "Si2–C5 1.857 → 1.833", "C5–Si6 1.859 → 1.838", "Si3–C5 1.854 → 1.833", "C7–Si5 1.847 → 1.832", "Si4–C7 1.848 → 1.833", "C6–Si1 1.849 → 1.834"], "shortest_distances_between_a_vacancy's_neighbours_Å": ["C–C 3.31 → 3.26 (3.08 in the perfect crystal)", "C–C 3.40 → 3.33 (3.08 in the perfect crystal)", "C–C 3.40 → 3.34 (3.09 in the perfect crystal)", "C–C 3.43 → 3.33 (3.08 in the perfect crystal)", "C–C 3.43 → 3.34 (3.09 in the perfect crystal)", "C–C 3.45 → 3.35 (3.09 in the perfect crystal)"], "columns": "atom | place at x = 0, in Å from the defect's middle | move to x = 1, in Å | moments at x = 0 and 1, in μB | Bader charges likewise", "nearest_atoms": ["Ge1 | -1.53 0.01 0.00 | 0.01 -0.01 0.00 | 0.05 0.04 | 1.60 1.60", "C1 | -0.10 -1.03 -0.74 | 0.04 0.03 0.03 | 0.58 0.50 | -1.94 -2.03", "C2 | -1.54 1.84 -0.66 | 0.00 0.00 0.00 | 0.00 0.00 | -2.56 -2.57", "C3 | -1.55 -0.01 1.96 | 0.00 0.00 0.00 | 0.00 0.00 | -2.56 -2.57", "C4 | -3.14 -0.92 -0.66 | 0.00 0.00 0.00 | 0.04 0.03 | -2.55 -2.57", "C5 | 3.21 -0.98 -0.69 | -0.01 0.01 0.01 | -0.49 0.48 | -2.21 -2.38", "C6 | 1.54 1.98 -0.71 | -0.01 -0.05 0.03 | 0.58 0.49 | -2.25 -2.37", "C7 | 1.54 -0.01 2.10 | -0.01 0.00 -0.06 | 0.58 0.48 | -2.25 -2.37", "Si1 | -0.02 2.68 0.00 | 0.01 -0.02 0.00 | 0.06 0.05 | 2.87 2.87", "Si2 | 4.61 0.01 0.01 | -0.02 -0.01 -0.01 | -0.04 0.04 | 2.86 2.87", "Si3 | 3.05 -2.68 0.01 | 0.01 0.02 -0.01 | -0.04 0.04 | 2.87 2.87", "Si4 | -0.02 -0.91 2.53 | 0.02 0.01 -0.01 | 0.06 0.05 | 2.88 2.88", "Si5 | 1.53 1.79 2.51 | 0.00 -0.02 -0.01 | 0.06 0.05 | 2.87 2.87", "Si6 | 3.06 -0.89 -2.55 | 0.00 0.00 0.03 | -0.04 0.04 | 2.88 2.88"]}, "curves_in_HSE06": {"columns": "x | Q in u½Å | the cell's energy in eV above its own minimum, of Ge_Si–v_Si(0) | of Ge_Si–v_Si(-1). Brackets mark a point that the curve leaves out, as one charge's electrons are changing their state there or before it, and a dash one that wasn't obtained.", "points": ["-4.19 | -2.81 | 2.598 | 3.935", "-3.07 | -2.06 | 1.399 | 2.435", "-2.01 | -1.35 | 0.600 | 1.337", "-0.97 | -0.65 | 0.140 | 0.575", "0.00 | 0.00 | 0.000 | 0.148", "0.25 | 0.17 | 0.009 | 0.083", "0.50 | 0.34 | 0.037 | 0.037", "0.75 | 0.50 | 0.083 | 0.009", "1.00 | 0.67 | 0.147 | 0.000", "1.97 | 1.33 | 0.570 | 0.140", "3.01 | 2.03 | 1.322 | 0.599", "4.08 | 2.74 | 2.392 | 1.399", "5.20 | 3.50 | 3.816 | 2.598"]}, "host_crystal": {"primitive_cell_Å": ["3.0779 0.0000 0.0000", "-1.5390 2.6655 0.0000", "0.0000 0.0000 10.0772"], "supercell_matrix": [[0, 4, 0], [2, -1, -1], [-5, -2, 0]], "nearest_image_Å": 12.3, "means_over_directions_in_r²SCAN": {"optical_permittivity": 6.64, "static_permittivity": 10.0, "mean_longitudinal_optical_phonon_meV": 121}, "masses_of_one_band_and_valley_in_HSE06": {"electron": {"density_of_states": 0.35, "harmonic_mean": 0.34}, "hole": {"density_of_states": 1.6, "harmonic_mean": 0.68}}}, "notes_on_the_results": {"notes_with_values_in_HSE06_unless_they_name_another_method": ["This Ge_Si–v_Si(0) lies 0.05 eV above the lowest that was found at that charge, which has a net spin of 0 μB against this one's 2. The level between the two charges' lowest states is at 1.32 eV from the valence band's edge.", "The search for starts, in HSE06 or r²SCAN, met a state a little under its own lowest Ge_Si–v_Si(0), at this charge or another, in which the host had rearranged further or another defect had formed. That state wasn't taken as a start.", "Ge_Si–v_Si(0) has opposed moments, and may be a broken-symmetry stand-in for its true spin state.", "In the search for starts this pair at 0 and -1 lay above its separated parts at every Fermi level, so there it isn't bound, and would last only while they can't move.", "One carrier changes the net spin by only 1 μB, so no single capture joins the two charges' lowest states."]}, "run_times": ["HSE06 relaxation and search for lower electronic states in our DFT code, 3 runs (159 atoms): 22 to 36 s each on one H100.", "HSE06 in our DFT code: both charges' relaxations, the points of both curves, and the searches for lower electronic states (159 atoms): 233 s on one H100.", "HSE06 relaxation of the perfect supercell, and band edges in the primitive cell, in our DFT code (160 atoms): 12 s on one H200.", "HSE06 electron–phonon couplings with the band edges in our DFT code (159 atoms): 62 s on one H100.", "DD-r²SCAN in our DFT code: both charges' relaxations, the points of both curves, and the searches for lower electronic states (159 atoms): 219 s on one H100.", "DD-r²SCAN relaxation of the perfect supercell, and band edges in the primitive cell, in our DFT code (160 atoms): 15 s on one H100.", "HISS in our DFT code: both charges' relaxations, the points of both curves, and the searches for lower electronic states (159 atoms): 295 s on one H100.", "HISS relaxation of the perfect supercell, and band edges in the primitive cell, in our DFT code (160 atoms): 33 s on one H200.", "r²SCAN in our DFT code: both charges' relaxations, the points of both curves, and the searches for lower electronic states (159 atoms): 896 s on 32 vCPUs (Intel Xeon 6975P-C).", "r²SCAN relaxation of the perfect supercell, and band edges in the primitive cell, in our DFT code (160 atoms): 17 s on 32 vCPUs (AMD EPYC)."]}